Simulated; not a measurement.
{"formula": "La2WC2", "space_group": "P4_2/mnm", "property": "relaxed structure and formation energy", "method": {"name": "r²SCAN", "program": "dft", "known_error": "On alloys and other crystals with few anions or none in our tests, it missed measured formation enthalpies by 0.05 eV per atom and volumes by 1.5% on average. Its competing phases and elements may have used any of our builds. Put on one zero, their energies agreed within 0.13 meV per atom in nine of ten, but about one magnetic run in fifty ended in another state."}, "notes": ["A learned potential took the relaxation's first steps, and DFT finished it. No distortion of lower symmetry was looked for, except any that an order of spins or orbitals brings, so the crystal may be unstable against one.", "The values with spin–orbit coupling rest on a further run, with no atom moved. All the others leave it out.", "The hull is built from a list of measured and predicted phases of these elements, in the same method. Most of those were relaxed by a learned potential and then loosely by DFT, which in a few left the potential's cell as it was.", "In our tests the cohesive energies of 22 transition metals missed by 0.4 eV per atom on average, and a compound carries its elements' errors in proportion.", "The states at the Fermi level are averaged over about 0.1 eV.", "A label such as C1 counts that element's sites, in the structure's order.", "The formation energy is relative to double hcp La, bcc W and graphite.", "Our list of phases has no other structure of this formula, so none was compared."], "values": {"formation_energy_eV_per_atom": -0.273, "energy_above_hull_meV_per_atom": 0, "cohesive_energy_eV_per_atom": 6.48, "band_gap_eV": 0.0, "states_at_fermi_level_per_eV_per_atom": 0.6, "unenhanced_sommerfeld_coefficient_mJ_per_K2_per_mol_of_atoms": 1.41, "density_g_per_cm3": 8.87, "volume_Å3_per_atom": 18.18, "magnetic_order": "none", "formation_energy_with_spin_orbit_eV_per_atom": -0.266, "band_gap_with_spin_orbit_eV": 0.0, "states_at_fermi_level_with_spin_orbit_per_eV_per_atom": 0.59, "dimensions_of_bonding": 3, "is_polar": false, "nearest_neighbours_Å": {"W–C": 2.07, "La–C": 2.55}, "neighbours": {"La": "4 C (1 at 2.55, 2 at 2.70 and 1 at 2.73 Å), 6 La (1 at 3.15, 1 at 3.37 and 4 at 3.60 Å) and 5 W (2 at 3.38, 2 at 3.52 and 1 at 3.69 Å)", "W": "4 C (2 at 2.07 and 2 at 2.14 Å), 1 W at 2.92 Å and 10 La (4 at 3.38, 4 at 3.52 and 2 at 3.69 Å)", "C1": "2 W at 2.14 Å (180° apart) and 4 La at 2.70 Å", "C2": "2 W at 2.07 Å (90° apart) and 4 La (2 at 2.55 and 2 at 2.73 Å)"}, "lowest_mixture_of_other_formulas": [{"formula": "La2W2C3", "space_group": "P2_1/c", "share_of_atoms": 0.7, "formation_energy_eV_per_atom": -0.262, "structure_is_by_analogy": true}, {"formula": "La2C", "space_group": "R-3m", "share_of_atoms": 0.3, "formation_energy_eV_per_atom": -0.223, "structure_is_by_analogy": true}], "energy_above_that_mixture_meV_per_atom": -22}, "structure": {"cell": {"a": 5.816, "c": 10.75}, "sites": [["La", "8j", 0.1916, 0.1916, 0.3434], ["W", "4f", 0.1774, 0.1774, 0], ["C", "4c", 0, 0.5, 0], ["C", "4e", 0, 0, 0.136]], "relaxed_in": "r²SCAN", "before_relaxation": {"source": "a guess, made by putting other elements into another crystal's structure, and relaxing or resizing it with learned potentials", "space_group": "P4_2/mnm", "cell": {"a": 5.792, "c": 10.736}, "sites": [["La", "8j", 0.1915, 0.1915, 0.3438], ["W", "4f", 0.1773, 0.1773, 0], ["C", "4c", 0, 0.5, 0], ["C", "4e", 0, 0, 0.134]]}}, "notes_on_the_results": {"notes": ["Through its 4 C, La shares edges with 1 La and 2 W, and corners with 10 La (La–C–La 71 to 180°) and 4 W. Through its 4 C, W shares edges with 4 La and 1 W, and corners with 8 La and 2 W (W–C–W 180°).", "The relaxed crystal is itself among the listed phases, one built by analogy with a form of Pr₂WC₂.", "No lower state came from starting with parallel spins."]}, "run_times": {"relaxation_and_ground_state": ["The learned potential PET-MAD, first guess at the structure, which DFT may not use (20 atoms): 12 s on 4 vCPUs (AMD EPYC).", "r²SCAN single point, 2 runs (20 atoms): 17 s (100 k-points, light settings) and 30 s (36 k-points, spin-polarised) on 4 vCPUs (AMD EPYC).", "r²SCAN single point, 3 runs (20 atoms): from 10 s (100 k-points, spin-polarised, light settings) to 17 s (294 k-points) on 16 vCPUs, summing to 38 s.", "r²SCAN relaxation (20 atoms, 100 k-points, 5 steps): 15 s on 16 vCPUs (AMD EPYC).", "r²SCAN single point with band energies (20 atoms, 128 k-points, bands at 72 k-points): 21 s on 16 vCPUs (AMD EPYC).", "r²SCAN single point with density of states (20 atoms, 75 k-points, 600-point k-mesh for the density of states): 18 s on 16 vCPUs (AMD EPYC).", "r²SCAN+SOC single point with density of states (20 atoms, 75 k-points, 600-point k-mesh for the density of states): 51 s on 16 vCPUs (AMD EPYC).", "Together these used 42 vCPU-minutes."]}}